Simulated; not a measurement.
{"formula": "Cs2B12H12", "space_group": "Fm-3", "property": "infrared spectrum", "method": {"name": "r²SCAN, from the harmonic vibrations at Γ and the Born charges", "program": "dft", "known_error": "In our tests of r²SCAN on 200 measured infrared and Raman lines of 41 crystals, half of the frequencies were within 1.6% and nine in ten within 7%, soft ones worst, but no intensity was compared with a measurement."}, "notes": ["By symmetry, the optical modes are 4Ag + 4Eg + 9Tg, seen in Raman spectra alone; 10Tu, seen in infrared spectra alone; and 2Au + 2Eu, seen in neither.", "Only a few kinds of bond are examined in naming a mode's motion, so it may also stretch others.", "The lines are at their harmonic, transverse frequencies. Stability away from Γ wasn't calculated. Intensities are areas, averaged over directions and for a mole of the formula as it's written. A relative one has the largest as 100, and is null where symmetry forbids the line. Only the main shares of the kinetic energy are given.", "Harmonic stretches of bonds to H lie several per cent above the real ones.", "The remaining notes are on the crystal's structure and ground state.", "The gap in r²SCAN is typically 20 to 30% too narrow, by our tests."], "structure": {"cell": {"a": 11.272}, "sites": [["Cs", "8c", 0.25, 0.25, 0.25], ["B", "48h", 0, 0.0787, 0.1275], ["H", "48h", 0, 0.1338, 0.2184]], "relaxed_in": "r²SCAN", "starting_structure": "a measured one from the Crystallography Open Database"}, "values": {"infrared_active_lines": 10, "strongest_line_cm-1": 2553, "its_intensity_km_per_mol": 4236, "total_intensity_km_per_mol": 4902, "highest_polar_longitudinal_frequency_cm-1": 2570, "lines": [{"frequency_cm-1": 56, "symmetry": "Tg", "relative_intensity": null, "raman_active": true, "kinetic_energy": "Cs 100%"}, {"frequency_cm-1": 89, "symmetry": "Tu", "relative_intensity": 5, "raman_active": false, "kinetic_energy": "B 60%, Cs 35%", "motion": "shifts B₁₂H₁₂ groups"}, {"frequency_cm-1": 118, "symmetry": "Tg", "relative_intensity": null, "raman_active": true, "kinetic_energy": "B 80%, H 20%", "motion": "turns B₁₂H₁₂ groups"}, {"frequency_cm-1": 546, "symmetry": "Tu", "relative_intensity": 0, "raman_active": false, "kinetic_energy": "B 85%", "motion": "stretches B–B antisymmetrically"}, {"frequency_cm-1": 559, "symmetry": "Eu", "relative_intensity": null, "raman_active": false, "kinetic_energy": "B 88%", "motion": "stretches B–B antisymmetrically"}, {"frequency_cm-1": 591, "symmetry": "Eg", "relative_intensity": null, "raman_active": true, "kinetic_energy": "B 89%", "motion": "stretches B–B antisymmetrically"}, {"frequency_cm-1": 596, "symmetry": "Tg", "relative_intensity": null, "raman_active": true, "kinetic_energy": "B 90%", "motion": "stretches B–B antisymmetrically"}, {"frequency_cm-1": 682, "symmetry": "Ag", "relative_intensity": null, "raman_active": true, "kinetic_energy": "B 67%, H 33%", "motion": "stretches B–B antisymmetrically"}, {"frequency_cm-1": 692, "symmetry": "Tg", "relative_intensity": null, "raman_active": true, "kinetic_energy": "B 73%, H 27%", "motion": "stretches B–B antisymmetrically"}, {"frequency_cm-1": 727, "symmetry": "Tu", "relative_intensity": 1, "raman_active": false, "kinetic_energy": "B 52%, H 48%"}, {"frequency_cm-1": 762, "symmetry": "Ag", "relative_intensity": null, "raman_active": true, "kinetic_energy": "B 90%", "motion": "stretches B–B symmetrically"}, {"frequency_cm-1": 767, "symmetry": "Tu", "relative_intensity": 0, "raman_active": false, "kinetic_energy": "B 62%, H 38%", "motion": "stretches B–B antisymmetrically"}, {"frequency_cm-1": 772, "symmetry": "Eg", "relative_intensity": null, "raman_active": true, "kinetic_energy": "H 68%, B 32%", "motion": "bends B₁₂H₁₂ groups"}, {"frequency_cm-1": 774, "symmetry": "Tu", "relative_intensity": 0, "raman_active": false, "kinetic_energy": "B 77%, H 23%", "motion": "stretches B–B antisymmetrically"}, {"frequency_cm-1": 786, "symmetry": "Au", "relative_intensity": null, "raman_active": false, "kinetic_energy": "B 61%, H 39%", "motion": "stretches B–B antisymmetrically"}, {"frequency_cm-1": 796, "symmetry": "Tg", "relative_intensity": null, "raman_active": true, "kinetic_energy": "H 55%, B 45%"}, {"frequency_cm-1": 884, "symmetry": "Tu", "relative_intensity": 0, "raman_active": false, "kinetic_energy": "B 56%, H 44%", "motion": "stretches B–B antisymmetrically"}, {"frequency_cm-1": 913, "symmetry": "Au", "relative_intensity": null, "raman_active": false, "kinetic_energy": "H 61%, B 39%", "motion": "bends B₁₂H₁₂ groups"}, {"frequency_cm-1": 939, "symmetry": "Ag", "relative_intensity": null, "raman_active": true, "kinetic_energy": "H 66%, B 34%", "motion": "bends B₁₂H₁₂ groups"}, {"frequency_cm-1": 948, "symmetry": "Tg", "relative_intensity": null, "raman_active": true, "kinetic_energy": "H 64%, B 36%", "motion": "bends B₁₂H₁₂ groups"}, {"frequency_cm-1": 950, "symmetry": "Tu", "relative_intensity": 0, "raman_active": false, "kinetic_energy": "H 84%, B 16%", "motion": "bends B₁₂H₁₂ groups"}, {"frequency_cm-1": 960, "symmetry": "Eg", "relative_intensity": null, "raman_active": true, "kinetic_energy": "B 70%, H 30%", "motion": "stretches B–B"}, {"frequency_cm-1": 982, "symmetry": "Tg", "relative_intensity": null, "raman_active": true, "kinetic_energy": "H 53%, B 47%"}, {"frequency_cm-1": 996, "symmetry": "Tg", "relative_intensity": null, "raman_active": true, "kinetic_energy": "H 80%, B 20%", "motion": "bends B₁₂H₁₂ groups"}, {"frequency_cm-1": 998, "symmetry": "Eu", "relative_intensity": null, "raman_active": false, "kinetic_energy": "H 88%", "motion": "bends B₁₂H₁₂ groups"}, {"frequency_cm-1": 1088, "symmetry": "Tu", "relative_intensity": 6, "raman_active": false, "kinetic_energy": "H 58%, B 42%", "motion": "bends B₁₂H₁₂ groups"}, {"frequency_cm-1": 2540, "symmetry": "Tu", "relative_intensity": 3, "raman_active": false, "kinetic_energy": "H 91%", "motion": "stretches B–H"}, {"frequency_cm-1": 2550, "symmetry": "Tg", "relative_intensity": null, "raman_active": true, "kinetic_energy": "H 91%", "motion": "stretches B–H"}, {"frequency_cm-1": 2552, "symmetry": "Eg", "relative_intensity": null, "raman_active": true, "kinetic_energy": "H 91%", "motion": "stretches B–H"}, {"frequency_cm-1": 2553, "symmetry": "Tu", "relative_intensity": 100, "raman_active": false, "kinetic_energy": "H 91%", "motion": "stretches B–H"}, {"frequency_cm-1": 2587, "symmetry": "Ag", "relative_intensity": null, "raman_active": true, "kinetic_energy": "H 90%", "motion": "stretches B–H"}]}, "ground_state": {"method": "r²SCAN", "program": "dft", "energy_above_hull_meV_per_atom": 0, "magnetic_order": "none"}, "notes_on_the_results": {"notes": ["The Born charges, as means over directions and each element's atoms, are 1.32 for Cs, 0.06 for B and −0.28 for H. A line's dipole needn't follow from the mean Born charges, since their principal values run from −0.14 to 0.40 for B and from −0.61 to −0.10 for H. A flat surface's strongest phonon polariton, at which the permittivity is −1, lies at 2565 cm⁻¹."]}, "run_times": {"this_property": ["r²SCAN DFPT Γ-point phonons, permittivity and Born charges with their ground state (26 atoms, 3×3×3 k-mesh, further k-points of its own for the field's response): 24 s on 16 vCPUs (Intel Xeon)."]}}